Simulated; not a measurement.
{"formula": "Mn2CrF6", "space_group": "P4_2/mnm", "property": "magnetocrystalline anisotropy and orbital moments", "method": {"name": "r²SCAN with spin–orbit coupling, in the projected form, by second variation, without the spins' canting", "program": "dft", "known_error": "Our tests hardly cover such a crystal, and so don't give its error. r²SCAN has no unique form for spins that can tilt. On 60 random magnets with small cells, in the DFT code but with older PAW data and coarser k-meshes, the spin–orbit part in its multicollinear form, which we trust less, differed from the projected form's by a median of 21%, and had the other sign for 6."}, "notes": ["The anisotropy is for 0 K, and includes the dipolar energy. We haven't tested the orbital moments against measurements.", "An element's sites are numbered as they come in the structure.", "The remaining notes are on the crystal's structure and ground state.", "In our tests on five chlorides and bromides, the gap in r²SCAN with a U was up to 1.5 eV too narrow. We have tested no fluoride, whose gap may be several eV too narrow.", "r²SCAN+U can choose the wrong magnetic order, or give one to a crystal that really has none."], "caution": "Some of these results are doubtful; see the notes after them.", "structure": {"cell": {"a": 4.79, "c": 10.18}, "sites": [["Mn", "4e", 0, 0, 0.3334], ["Cr", "2a", 0, 0, 0], ["F", "4f", 0.2955, 0.2955, 0], ["F", "8j", 0.305, 0.305, 0.3309]], "relaxed_in": "r²SCAN+U (U = 1.7 eV on Mn and 1 eV on Cr)", "starting_structure": "a calculated one from the Alexandria database"}, "values": {"anisotropy_constant_MJ_per_m3": 0.55, "anisotropy_energy_meV_per_magnetic_atom": 0.13, "easy_axis": "c", "direction_is_clear_of_the_known_error": null, "orbital_moments_μB": {"spins along c": {"Mn": 0.002, "Cr": -0.025}, "spins along a": {"Mn": 0.002, "Cr": -0.017}}}, "ground_state": {"method": "r²SCAN+U", "program": "dft", "energy_above_hull_meV_per_atom": 25, "magnetic_order": "antiferromagnetic"}, "notes_on_the_results": {"notes": ["In the calculated order, spins are parallel out to 3.39 Å, and opposed in all of the Cr–Mn pairs at 3.79 Å and in all of the Mn–Mn pairs at 3.79 Å. The real crystal's pattern can be another.", "These values may be far off, even in sign, since it is an insulator whose Cr has 4 of one spin's d orbitals, and none of the other's, over 80% full.", "Spin–orbit coupling is added to the collinear state by second variation. In r²SCAN the spin moments within atomic spheres are Mn ±4.20, Cr ±3.15, F1 ±0.04 μB. This calculation leaves out the U, so its moments and gap differ from the ground state's. The magnetic atoms are taken to be those of Mn and Cr. Without spin–orbit coupling, and on a rough k-mesh, the gap is about 1.2 eV.", "The easy axis comes out as c. Spins at right angles to it, along a, cost 0.134 meV per magnetic atom more, so K = 0.55 MJ/m³. In our tests on insulators semilocal functionals have missed by as much as this K, so which direction is easiest is in some doubt.", "In meV per magnetic atom, the energy along a less that along c is made of +0.046 from spin–orbit coupling in second variation and +0.089 from the dipolar fields between the atoms (without a sample's shape). Half the change in each element's spin–orbit energy is Mn +0.004, Cr +0.046, F −0.003. That splits what two elements cause together equally between them, and would add up to the first part if second order were exact.", "Orbital moments are means over a site's atoms, projected on orthogonalised (Löwdin) atomic orbitals, in second variation, and positive where parallel to the atom's spin.", "The dipolar part is summed over the spin density of the run without spin–orbit coupling. It leaves out each atom's field on itself, taking an atom to be all the points that lie nearest to it. With touching spheres as the atoms, it would be +0.083 meV per magnetic atom, in place of +0.089.", "In its projected form, r²SCAN sees the spin density only along the direction that is being tested, so a tilt of the spins away from that direction has no exchange field. Symmetry lets the spins cant when they lie along some of these directions. The projected form leaves out the energy of that canting, which can exceed the whole anisotropy, and reverse its sign. Second variation in the multicollinear form, which includes canting but can also give an ion a false anisotropy, above all one of spin ½, would make the whole energy along a less that along c +0.141 meV per magnetic atom, in place of +0.134.", "The finest k-mesh has 600 points, with a smearing of 0.05 eV. The directions are compared by their free energies at that smearing. The PAW data and the cutoff, of 627 eV, are the defaults of the DFT code.", "The remaining notes are on the crystal's structure and ground state.", "The lowest calculated mixture of competing phases rests on the fitted energy of Cr, with which that metal's compounds are usually off by 0.1 eV for each of its atoms, and seldom by over 0.3. Alloys and other metal-rich compounds of Cr are left out in r²SCAN+U, and one of them might lower the mixture."]}, "run_times": {"this_property": ["r²SCAN single point (18 atoms, 75 k-points, spin-polarised): 53 s on 4 vCPUs (Intel Xeon).", "NumPy and SciPy, dipolar sum over the spin density: 31 s on 4 vCPUs (Intel Xeon).", "r²SCAN single point with force-theorem magnetic anisotropy, continued from the converged state, 2 runs (18 atoms, 75 k-points, 600-point k-mesh for the non-self-consistent bands, spin-polarised): 6.5 to 7.9 min each on 4 vCPUs (Intel Xeon).", "Together these used 63 vCPU-minutes."]}}